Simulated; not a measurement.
{"material": "amorphous Al₃₀Ti₂₄Si₂₃Y₂₃ oxide", "family": "silicate glasses and oxynitrides", "design": {"base": "Al", "second": "Ti", "second_percent": 24, "third": "Y", "third_percent": 23, "fourth": "Si", "fourth_percent": 23, "nitrogen": 0}, "nominal_atomic_percent": {"Al": 10.97, "O": 63.44, "Si": 8.41, "Ti": 8.78, "Y": 8.41}, "method": "One cell of this glass, which learned potentials quenched from the melt and DFT then relaxed. One cell's values scatter about the glass's. Springs kept the hot anions from pairing. So fast a quench leaves more disorder than a real glass has, and the composition may really crystallise or unmix. VASP then calculated the cells in r²SCAN+rVV10 at one k-point, without spin. A cell counts as relaxed if no force is over 0.15 eV/Å. A learned potential proposes how the ions follow a strain or a field, and directions in which it slides are pinned. That can leave one cell's modulus a fifth too high. The moduli are Voigt's averages, an upper bound. Neighbours are counted within 1.32 times the cation's usual distance to its three nearest anions, and their means are over the cations. The mean bond length averages each kind of bond's median. The formation energy is from the elements' crystals and molecules, whose runs had their own cutoff and k-meshes, with no correction. The electrons' responses are plain r²SCAN's. The spectrum is of independent electrons on a finer mesh, with the empty bands raised by HSE06's shift. Tauc's line is fitted where α is 30,000 to 200,000 per cm, and no gap is given where it ends well below the cells' lowest transitions. The index is at 633 nm, from ε∞ in a finite field, with that spectrum's dispersion.", "check_against_measurements": {"summary": "Against measurements on dense films and bulk glasses of oxides and oxynitrides, this method's mean error, and its root-mean-square error in a change, were: density 1% low and 5% (45 cases); Young's modulus 18% low and 21% (29 cases); index 1% high and 3% (34 cases); dielectric constant κ 3% low and 37% (76 cases); Tauc gap 13% low and 23% (31 cases, and 1 with no value). Over amorphous materials of all sorts, they were 1% high and 2% for 50 bond lengths, and 1% high and 13% for 53 coordination numbers. No formation energy or thermal conductivity was compared.", "properties": {"density": {"bar": "met", "least_change_taken_as_resolved": "12%"}, "Young's modulus": {"bar": "missed, with an error in a change of 21% (23% among films), against a bar of 11% and 64% for predicting no change", "least_change_taken_as_resolved": "26%"}, "refractive index": {"bar": "missed, with an error in a change of 4.1% among films, against a bar of 3.5% and 19% for predicting no change", "least_change_taken_as_resolved": "7%"}, "dielectric constant κ": {"bar": "missed, with an error in a change of 37% (45% among films), against a bar of 15% and 90% for predicting no change", "least_change_taken_as_resolved": "45%"}, "Tauc gap": {"bar": "missed, with an error in a change of 23%, against a bar of 9% and 39% for predicting no change", "least_change_taken_as_resolved": "26%"}, "mean bond length": {"bar": "missed, with an error in a change of 2.7% among films, against a bar of 2% and 22% for predicting no change", "least_change_taken_as_resolved": "4%"}, "mean coordination number": {"bar": "missed, with an error in a change of 13% (15% among films), against a bar of 10% and 69% for predicting no change", "least_change_taken_as_resolved": "17%"}}}, "atoms_in_the_cell": {"Al": 10, "O": 63, "Si": 9, "Ti": 9, "Y": 8}, "density_g_per_cm3": 3.55, "youngs_modulus_gpa": 89.83, "mean_coordination": 4.889, "mean_bond_length_angstrom": 1.941, "formation_energy_ev_per_atom": -3.323, "bulk_modulus_gpa": 78.66, "shear_modulus_gpa": 34.295, "failures": [], "structure_from_the_learned_potential": {"cubic_cell_side_angstrom": 10.784, "positions_angstrom": {"Al": [[4.547, 9.242, 3.444], [9.685, 3.645, 7.293], [10.783, 3.373, 10.45], [5.616, 10.344, 0.672], [8.87, 6.691, 6.735], [8.366, 9.691, 6.833], [1.837, 8.076, 2.289], [2.022, 3.715, 8.738], [9.82, 1.506, 1.831], [5.438, 10.524, 6.566]], "O": [[10.267, 7.644, 6.064], [7.503, 7.435, 0.151], [7.44, 4.146, 0.866], [5.471, 9.968, 4.896], [4.333, 4.199, 6.173], [1.771, 4.365, 5.482], [3.592, 0.899, 9.365], [10.049, 3.026, 5.641], [1.714, 2.864, 10.335], [7.977, 6.424, 5.158], [10.301, 5.367, 4.186], [0.206, 0.209, 1.844], [3.785, 3.94, 9.287], [0.605, 8.897, 3.259], [8.966, 2.009, 7.757], [0.682, 6.748, 2.147], [1.646, 1.471, 3.917], [5.104, 6.027, 1.673], [2.745, 1.312, 1.504], [9.97, 9.062, 0.293], [1.304, 9.76, 5.469], [3.138, 6.541, 6.473], [7.117, 0.222, 7.277], [8.383, 9.055, 2.621], [10.086, 2.73, 3.052], [3.48, 5.66, 4.049], [6.713, 2.338, 9.09], [1.579, 8.006, 8.084], [2.439, 5.749, 0.59], [8.965, 5.168, 7.48], [5.203, 9.056, 7.459], [4.382, 1.083, 6.807], [4.213, 3.628, 1.008], [2.122, 2.311, 7.633], [1.8, 9.018, 0.792], [0.879, 10.712, 10.022], [7.982, 6.141, 2.614], [8.18, 1.06, 2.328], [4.293, 1.979, 3.595], [7.244, 1.223, 4.644], [7.957, 8.081, 7.48], [0.045, 3.395, 8.643], [10.683, 4.853, 0.5], [5.485, 7.69, 3.851], [5.873, 5.268, 3.972], [6.743, 2.894, 6.67], [5.805, 5.57, 10.097], [1.735, 5.366, 8.321], [7.813, 3.783, 4.166], [7.919, 9.338, 5.16], [4.807, 9.169, 10.506], [2.079, 10.571, 7.711], [5.833, 9.971, 2.4], [7.324, 10.35, 0.08], [3.503, 7.799, 2.719], [9.664, 2.114, 0.181], [3.675, 7.106, 9.121], [5.24, 1.257, 0.564], [1.452, 4.246, 2.585], [3.128, 10.303, 3.315], [9.987, 10.106, 7.391], [6.001, 6.269, 7.444], [9.844, 0.441, 4.454]], "Si": [[3.045, 1.142, 3.116], [3.164, 5.15, 5.562], [2.562, 6.677, 8.014], [1.101, 5.34, 1.447], [4.615, 6.459, 3.202], [0.489, 9.974, 0.597], [3.123, 1.051, 7.802], [7.509, 5.364, 3.966], [7.361, 1.83, 7.71]], "Ti": [[8.258, 8.978, 0.823], [0.687, 10.643, 3.961], [6.904, 5.777, 0.968], [7.293, 10.399, 3.713], [8.931, 2.174, 4.389], [0.524, 3.971, 4.157], [4.06, 5.111, 0.066], [3.542, 2.13, 0.154], [0.579, 8.944, 6.808]], "Y": [[6.124, 7.714, 5.901], [7.269, 2.061, 0.407], [9.774, 7.413, 3.666], [5.648, 3.048, 4.739], [5.926, 7.684, 9.136], [5.628, 4.301, 8.065], [2.874, 9.364, 9.567], [0.238, 1.078, 8.36]]}}, "structure_relaxed_by_dft": {"cubic_cell_side_angstrom": 10.773, "positions_angstrom": {"Al": [[4.542, 9.23, 3.438], [9.681, 3.644, 7.283], [10.768, 3.365, 10.435], [5.618, 10.323, 0.665], [8.863, 6.693, 6.736], [8.359, 9.679, 6.836], [1.835, 8.067, 2.292], [2.018, 3.709, 8.732], [9.806, 1.504, 1.823], [5.439, 10.516, 6.553]], "O": [[10.252, 7.654, 6.057], [7.493, 7.43, 0.143], [7.434, 4.141, 0.886], [5.467, 9.971, 4.88], [4.317, 4.189, 6.17], [1.746, 4.369, 5.486], [3.596, 0.905, 9.346], [10.035, 3.02, 5.636], [1.712, 2.864, 10.331], [7.971, 6.422, 5.161], [10.271, 5.364, 4.176], [0.198, 0.206, 1.847], [3.779, 3.933, 9.291], [0.607, 8.887, 3.265], [8.963, 2.008, 7.754], [0.674, 6.742, 2.153], [1.646, 1.484, 3.908], [5.107, 6.032, 1.671], [2.731, 1.306, 1.492], [9.97, 9.033, 0.304], [1.318, 9.759, 5.456], [3.132, 6.542, 6.456], [7.113, 0.222, 7.265], [8.373, 9.052, 2.621], [10.072, 2.725, 3.048], [3.469, 5.639, 4.037], [6.707, 2.324, 9.094], [1.582, 8.003, 8.073], [2.439, 5.741, 0.596], [8.957, 5.165, 7.475], [5.193, 9.053, 7.453], [4.391, 1.094, 6.787], [4.233, 3.618, 1.006], [2.126, 2.317, 7.619], [1.811, 9.013, 0.798], [0.875, 10.702, 10.005], [7.964, 6.147, 2.612], [8.169, 1.062, 2.328], [4.305, 1.967, 3.574], [7.24, 1.222, 4.633], [7.944, 8.073, 7.486], [0.051, 3.393, 8.631], [10.669, 4.852, 0.487], [5.481, 7.686, 3.852], [5.864, 5.269, 3.976], [6.74, 2.891, 6.669], [5.801, 5.562, 10.09], [1.739, 5.355, 8.306], [7.806, 3.782, 4.166], [7.908, 9.328, 5.164], [4.801, 9.148, 10.497], [2.09, 10.56, 7.69], [5.828, 9.951, 2.389], [7.326, 10.338, 0.074], [3.496, 7.781, 2.729], [9.649, 2.107, 0.174], [3.678, 7.091, 9.107], [5.233, 1.244, 0.569], [1.444, 4.231, 2.58], [3.123, 10.293, 3.307], [9.98, 10.098, 7.381], [5.993, 6.256, 7.443], [9.839, 0.441, 4.458]], "Si": [[3.042, 1.144, 3.102], [3.148, 5.143, 5.554], [2.56, 6.673, 8.001], [1.092, 5.336, 1.447], [4.614, 6.447, 3.206], [0.494, 9.964, 0.596], [3.127, 1.056, 7.781], [7.505, 5.365, 3.967], [7.357, 1.824, 7.709]], "Ti": [[8.254, 8.964, 0.823], [0.691, 10.64, 3.954], [6.9, 5.777, 0.962], [7.279, 10.377, 3.713], [8.916, 2.173, 4.383], [0.511, 3.97, 4.153], [4.063, 5.107, 0.073], [3.547, 2.123, 0.147], [0.584, 8.947, 6.796]], "Y": [[6.104, 7.698, 5.904], [7.255, 2.06, 0.422], [9.759, 7.425, 3.673], [5.634, 3.04, 4.746], [5.927, 7.682, 9.13], [5.618, 4.296, 8.061], [2.874, 9.354, 9.547], [0.241, 1.078, 8.342]]}}, "run_times": ["melt and quench on the learned potential PET-MAD-S 1.6 (with VASP's single points, to correct its pressure), 6 runs (99 to 104 atoms): 7,110 to 8,317 s each on 4 vCPUs (AMD EPYC).", "r²SCAN+rVV10 relaxation in VASP, 6 runs (99 to 104 atoms): 418 to 1,660 s each on 16 vCPUs (AMD EPYC, Intel Xeon).", "r²SCAN response to a field in VASP, 4 runs (101 to 104 atoms): 707 to 1,491 s each on 16 vCPUs (AMD EPYC, Intel Xeon).", "r²SCAN+rVV10 force constants in VASP, 4 runs (101 to 104 atoms): 458 to 748 s each on 16 vCPUs (AMD EPYC, Intel Xeon).", "r²SCAN+rVV10 elastic constants in VASP, 5 runs (99 to 104 atoms): 778 to 1,160 s each on 16 vCPUs (AMD EPYC, Intel Xeon).", "HSE06 levels in VASP, 4 runs (101 to 104 atoms): 158 to 291 s each on 16 vCPUs (AMD EPYC, Intel Xeon).", "r²SCAN optical spectrum in VASP, 4 runs (101 to 104 atoms): 319 to 998 s each on 16 vCPUs (AMD EPYC, Intel Xeon).", "r²SCAN+rVV10 elastic constants in VASP, with no result: 1,544 s on 16 vCPUs (AMD EPYC)."]}